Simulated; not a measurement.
{"formula": "CuZn2InS4", "space_group": "I-42m", "property": "orbital make-up of the electronic states", "method": {"name": "r²SCAN, with Löwdin's projections of the states", "program": "our DFT code", "known_error": "In our tests on 61 crystals, our DFT code and VASP agreed within 0.05 eV on a centre and 1 point on a share nine times in ten, but another choice of orbitals often changes a share by 10 to 60% of itself, and typically moves a centre by 0.1 eV, or by 0.3 for an early metal's d and 0.7 for a metal's p."}, "notes": ["Our DFT code projects the states on free atoms' orbitals, made orthogonal by Löwdin's method, and our own script averages over energy, so counts and shares are approximate.", "A shell's centre is the mean energy of the middle 80% of its filled states, over all its element's atoms, and its marks are the means around their 10% and 90% points. Its count includes its share of the bonds, so a formally empty shell has one too.", "In our tests against measurement (in arXiv:1505.05245 and arXiv:2007.11150), r²SCAN put the d states of Zn and Cd 1.6 to 3.2 eV too high.", "Energies are from the valence-band top, and states are counted down to −12 eV, or −17 for Zn 3d, In 5s, In 5p and S 3p. A shell may have gaps between its marks, so its centre is a mean and needn't be a level. Weight in a distant band can pull a mark far out, and the centre too.", "The shares of the highest filled and the lowest empty state are means over any states that are degenerate with them. Those within 0.3 eV can differ, since a flatter band nearby can outweigh that state.", "These states are calculated without spin–orbit coupling, which would split In 5p.", "The remaining notes are on the crystal's structure and ground state.", "r²SCAN puts Cu's and Ag's filled d levels too high, so such a compound's gap is typically 0.6 to 1.1 eV too narrow, and can close."], "caution": "Some of these results are doubtful; see the notes after them.", "structure": {"cell": {"a": 5.453, "c": 10.956}, "sites": [["Cu", "2a", 0, 0, 0], ["Zn", "4d", 0, 0.5, 0.25], ["In", "2b", 0, 0, 0.5], ["S", "8i", 0.2362, 0.2362, 0.1286]], "relaxed_in": "r²SCAN", "starting_structure": "a calculated one from the Materials Project"}, "values": {"filled_shells": {"Cu 3d": {"electrons_per_atom": 9.8, "centre_eV": -1.3, "lower_mark_eV": -3.3, "upper_mark_eV": -0.4}, "Zn 3d": {"electrons_per_atom": 10.0, "centre_eV": -7.02, "lower_mark_eV": -7.3, "upper_mark_eV": -6.1}, "In 5s": {"electrons_per_atom": 1.0, "centre_eV": -7.33, "lower_mark_eV": -14.0, "upper_mark_eV": -3.9}, "In 5p": {"electrons_per_atom": 1.6, "centre_eV": null, "lower_mark_eV": null, "upper_mark_eV": -2.2}, "S 3p": {"electrons_per_atom": 5.0, "centre_eV": -3.65, "lower_mark_eV": -6.3, "upper_mark_eV": -1.4}}, "shares_within_0.3_eV_of_the_valence_band_top_percent": {"Cu 3d": 53, "S 3p": 42, "Zn 3d": 1, "In 5p": 1, "the rest": 4}, "shares_within_0.3_eV_of_the_conduction_band_bottom_percent": {"In 5s": 23, "S 3p": 17, "Cu 3d": 2, "the rest": 59}, "shares_of_the_highest_filled_state_percent": {"S 3p": 50, "Cu 3d": 45, "Zn 3d": 2, "the rest": 3}, "shares_of_the_lowest_empty_state_percent": {"In 5s": 23, "S 3p": 9, "Cu 3d": 1, "the rest": 67}}, "ground_state": {"method": "r²SCAN", "program": "our DFT code", "energy_above_hull_meV_per_atom": 5, "magnetic_order": "none"}, "notes_on_the_results": {"notes": ["Part of In 5p lies far down, among the s bands, which pull its lower mark down to −13.6 eV, and can pull its centre too, which comes out at −6.82 eV, so neither is given as a value.", "The rest of the states lies in shells that aren't named, such as most elements' outer s, or in no orbital, as between the atoms. At the conduction-band bottom it is so large that the named shells are a poor description. Most metals' empty p shells aren't projected on, so their neighbours' counts and shares take in part of that weight."]}, "run_times": {"this_property": ["Our DFT code, r²SCAN single point with density of states (8 atoms, 5×5×5 k-mesh, 12×12×12 k-mesh for the density of states): 16 s on 16 vCPUs (Intel Xeon)."]}}